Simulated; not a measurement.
{"formula": "Rb2NaAmF6", "space_group": "I4/m", "property": "effective masses", "method": {"name": "r²SCAN without spin–orbit coupling or phonons, as the bare bands' conductivity masses, averaged over each edge's carriers at 300 K", "program": "The DFT code and BoltzTraP2 26.3.1"}, "notes": ["A carrier's mass is the harmonic mean over directions.", "The distance to the next band is the least at one k-point, among the states within 0.1 eV of the edge.", "The masses are averaged over magnetic domains.", "A density-of-states mass is that of one band with both spins which would hold as many carriers.", "The moments are held in their order, which a real crystal may have lost at 300 K. Another order, even of nearly the same energy, can halve or double a heavy mass.", "Values are capped at 50 mₑ. A heavier mass is only rough, and the interpolation's noise can make it far too light.", "In reality an actinide's 5f bands are much changed by spin–orbit coupling and by correlation, which are left out, so the figures for any edge that is made of them are only a rough guide.", "Coordinates of k are in the reciprocal axes of the conventional cell.", "The remaining notes are on the crystal's structure and ground state.", "Nearly all the compounds of Am from which the hull is built are copies of like elements' compounds, so a missing competing phase is likelier than usual.", "A partly filled 5f shell has several states in r²SCAN, and a calculation can end in one that is up to 0.1 eV per atom above the lowest, with another gap and another ranking of the magnetic orders. In our tests against measurement, r²SCAN bound trivalent americium too weakly, by about 0.8 eV for each Am atom, and tetravalent by 0.4. So it can make americium divalent where it really isn't.", "The ground state's moments on americium are the spins alone, without the orbital moments that spin–orbit coupling brings. In trivalent americium, the usual kind, the orbital moment cancels the spin, so americium may really have no moment.", "r²SCAN puts the filled 5f levels of americium too high and the empty ones too low, so the real gap may be much wider than r²SCAN's, as it was by 1.5 to 2 eV in our tests of three dioxides.", "With spin–orbit coupling a gap in r²SCAN is usually too narrow, so it needn't be nearer the real one than the gap without.", "r²SCAN can choose the wrong magnetic order, or give one to a crystal that really has none."], "caution": "Some of these results are doubtful; see the notes after them.", "values": {"electron_mass_mₑ": "over 50", "electron_masses_by_direction_mₑ": {"in the ab plane": "over 50", "along c": "over 50"}, "electron_density_of_states_mass_mₑ": 27, "effective_density_of_conduction_states_at_300_K_per_cm3": 3.5e+21, "conduction_bottom_at": "near k = (0.07, 0.58, 0)", "distance_to_the_next_conduction_band_of_its_spin_eV": 2.11, "distance_to_the_conduction_bottom_of_the_other_spin_eV": 2.3, "hole_mass_mₑ": "over 50", "hole_masses_by_direction_mₑ": {"in the ab plane": "over 50", "along c": "over 50"}, "hole_density_of_states_mass_mₑ": 25, "effective_density_of_valence_states_at_300_K_per_cm3": 3.1e+21, "valence_top_at": "Γ", "distance_to_the_next_valence_band_of_its_spin_eV": 0.26, "distance_to_the_valence_top_of_the_other_spin_eV": "over 3"}, "structure": {"cell": {"a": 6.28, "c": 9.194}, "sites": [["Rb", "4d", 0, 0.5, 0.25], ["Na", "2a", 0, 0, 0], ["Am", "2b", 0, 0, 0.5], ["F", "4e", 0, 0, 0.2498], ["F", "8h", 0.1991, 0.3035, 0]], "relaxed_in": "r²SCAN", "starting_structure": "a guess, made by putting other elements into another crystal's structure, with its cell estimated from like compounds, by learned potentials and a fit to DFT's volumes"}, "ground_state": {"method": "r²SCAN", "program": "dft", "energy_above_hull_meV_per_atom": 46, "magnetic_order": "ferromagnetic", "kind_of_order_is_decided_in_this_method": false}, "notes_on_the_results": {"notes": ["The conduction band comes within 0.02 eV of its bottom at a point near k = (0.15, 0.44, 0) too.", "Electrons, whose edge lies at a point near k = (0.07, 0.58, 0): 370 mₑ in the ab plane and 610 along c, with a harmonic mean of 430. Their band comes within 0.02 eV of that edge at a point near k = (0.15, 0.44, 0), where the gap counts as direct. Their density-of-states mass, that of one band with both spins which would hold as many carriers as all their valleys do, is 26.7 mₑ. At the edge's own wavevector, the next band of its spin lies 4.06 eV higher. Among the states within 0.1 eV of the edge, that vertical distance falls to about 2.11 eV. The other spin's edge lies about 2.30 eV higher.", "The valence band comes within 0.02 eV of its top at a point near k = (0.15, 0.44, 0) too.", "Holes, whose edge lies at Γ: 210 mₑ in the ab plane and 330 along c, with a harmonic mean of 240. Their band comes within 0.02 eV of that edge at a point near k = (0.15, 0.44, 0), where the gap counts as direct. Their density-of-states mass, that of one band with both spins which would hold as many carriers as all their valleys do, is 24.6 mₑ. At the edge's own wavevector, the next band of its spin lies 0.28 eV lower. Among the states within 0.1 eV of the edge, that vertical distance falls to about 0.26 eV. The other spin's edge lies about 4.20 eV lower.", "The gap of these bands, 0.78 eV, is well under HSE06's, 3.61, so their edges may be other states than the real ones, or have other shapes.", "The remaining notes are on the crystal's structure and ground state.", "The magnetic order is undecided, since the lowest states are too close to rank with confidence.", "A distortion to a lower symmetry strains the crystal by up to 1.3% and shifts atoms by up to 0.03 Å, which is averaged out in the structure that is given."], "on_the_method": {"known_error": "We have no test on magnets or on bands as narrow as its electrons' and holes', whose masses depend strongly on the functional, and whose real carriers often hop as small polarons."}}, "run_times": {"this_property": ["r²SCAN single point with band energies, 5 runs (10 atoms, 192 k-points, spin-polarised): from 17 s (bands at 1 k-point) to 45 s (bands at 320 k-points) on 16 vCPUs (Intel Xeon), summing to 2.6 min.", "BoltzTraP2, band interpolation and Boltzmann transport (10 atoms, 4 bands, 91 irreducible k-points): 3 s on 4 vCPUs (AMD EPYC).", "Together these used 42 vCPU-minutes."]}}